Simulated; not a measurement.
{"formula": "AgReCl6", "space_group": "C2/m", "property": "relaxed structure and formation energy", "method": {"name": "r²SCAN+rVV10", "program": "dft", "known_error": "On layered crystals in our tests, it missed measured formation enthalpies by 0.08 eV per atom and volumes by 1.9% on average. Its competing phases and elements may have used any of our builds. Put on one zero, their energies agreed within 0.13 meV per atom in nine of ten, but about one magnetic run in fifty ended in another state."}, "notes": ["A learned potential took the relaxation's first steps, and DFT finished it. No distortion of lower symmetry was looked for, except any that an order of spins or orbitals brings, so the crystal may be unstable against one.", "The values with spin–orbit coupling rest on a further run, with no atom moved and the spins started along c. All the others leave it out.", "The hull is built from a list of measured and predicted phases of these elements, in the same method. Most of those were relaxed by a learned potential and then loosely by DFT, which in a few left the potential's cell as it was.", "In our tests the cohesive energies of 22 transition metals missed by 0.4 eV per atom on average, and a compound carries its elements' errors in proportion.", "A label such as Cl1 counts that element's sites, in the structure's order.", "The formation energy is relative to fcc Ag, hcp Re and Cl₂ molecules.", "Our list of phases has no other structure of this formula, so none was compared.", "Its gap is called direct or indirect in the zone of the magnetic cell, which is twice as large as the crystal's primitive cell and folds its bands.", "Without a U, the gap in r²SCAN+rVV10 of a compound with moments on an open d shell can be several times too narrow.", "The magnetic orders were compared without spin–orbit coupling, which is strong on Re, and can change which is lowest.", "r²SCAN+rVV10 can choose the wrong magnetic order, or give one to a crystal that really has none."], "caution": "Some of these results are doubtful; see the notes after them.", "structure": {"cell": {"a": 6.464, "b": 10.262, "c": 6.142, "beta": 107.66}, "sites": [["Ag", "2a", 0, 0, 0], ["Re", "2d", 0, 0.5, 0.5], ["Cl", "4i", 0.2587, 0, 0.7073], ["Cl", "8j", 0.2025, 0.3382, 0.7381]], "relaxed_in": "r²SCAN+rVV10", "before_relaxation": {"source": "a calculated one from the Alexandria database", "space_group": "C2/m", "cell": {"a": 6.662, "b": 11.424, "c": 6.471, "beta": 109.62}, "sites": [["Ag", "2a", 0, 0, 0], ["Re", "2d", 0, 0.5, 0.5], ["Cl", "4i", 0.2701, 0, 0.6983], ["Cl", "8j", 0.2069, 0.3547, 0.7325]]}}, "values": {"formation_energy_eV_per_atom": -0.792, "energy_above_hull_meV_per_atom": 27, "cohesive_energy_eV_per_atom": 3.17, "band_gap_eV": 0.12, "gap_is_direct": false, "least_direct_gap_eV": 0.19, "density_g_per_cm3": 4.34, "volume_Å3_per_atom": 24.26, "magnetic_order": "antiferromagnetic", "kind_of_order_is_decided_in_this_method": false, "net_moment_μB_per_formula_unit": 0.0, "formation_energy_with_spin_orbit_eV_per_atom": -0.788, "band_gap_with_spin_orbit_eV": 0.14, "dimensions_of_bonding": 2, "is_polar": false, "nearest_neighbours_Å": {"Re–Cl": 2.29, "Ag–Cl": 2.68}, "neighbours": {"Ag": "6 Cl (4 at 2.68 and 2 at 2.80 Å) [AgCl₆ octahedron, angles 77 to 103°]", "Re": "6 Cl (2 at 2.29 and 4 at 2.33 Å) [ReCl₆ octahedron]", "Cl1": "1 Re at 2.29 Å and 1 Ag at 2.80 Å (Re–Cl–Ag 174°)", "Cl2": "1 Re at 2.33 Å and 1 Ag at 2.68 Å (Re–Cl–Ag 96°)"}, "shortest_distances_of_other_pairs_Å": {"Ag–Re": 3.72}, "lowest_mixture_of_other_formulas": [{"formula": "Ag2ReCl6", "space_group": "R-3", "share_of_atoms": 0.562, "formation_energy_eV_per_atom": -0.827, "structure_is_from": "the Materials Project"}, {"formula": "ReCl6", "space_group": "R-3", "share_of_atoms": 0.438, "formation_energy_eV_per_atom": -0.808, "structure_is_from": "the Materials Project"}], "energy_above_that_mixture_meV_per_atom": 27}, "notes_on_the_results": {"notes": ["Through its 6 Cl, Ag shares edges with 2 Re, and corners with 2 Re. Through its 6 Cl, Re shares edges with 2 Ag, and corners with 2 Ag.", "The strongest bonds, judged by their lengths, form layers, and the shortest contact between those is Cl–Cl at 3.50 Å.", "The magnetic order is undecided, since the lowest states are too close to rank with confidence.", "In its magnetic order, a distortion strains the crystal by up to 1.0% and shifts atoms by up to 0.06 Å, which is averaged out in the structure that is given. Before that averaging, Re has 6 Cl (2 at 2.29, 2 at 2.31 and 2 at 2.36 Å).", "Spin–orbit coupling changes the gap by at most a third, and on average narrows the direct gaps by under a third of the least one, so the bands are taken not to be inverted by it."]}, "run_times": {"relaxation_and_ground_state": ["The learned potential PET-MAD, first guess at the structure, which DFT may not use (8 atoms): 14 s on 4 vCPUs (AMD EPYC).", "r²SCAN+rVV10 single point, 7 runs (8 atoms): from 8 s (96 k-points, light settings) to 21 s (100 k-points, spin-polarised, light settings) on 4 vCPUs (Intel Xeon), summing to 1.9 min.", "r²SCAN+rVV10 single point, 16 runs (spin-polarised, light settings): from 7 s (16 atoms, 64 k-points) to 78 s (32 atoms, 36 k-points) on 16 vCPUs, summing to 4.5 min.", "r²SCAN+rVV10 relaxation, 4 runs (spin-polarised): from 20 s (8 atoms, 8×8×8 k-mesh, 4 steps) to 1.7 min (16 atoms, 108 k-points, 10 steps) on 16 vCPUs, summing to 4.0 min.", "r²SCAN+rVV10 single point, 4 runs (16 atoms, spin-polarised): from 75 s (256 k-points) to 5.1 min (616 k-points) on 16 vCPUs (Intel Xeon), summing to 13 min.", "r²SCAN+rVV10 relaxation, 2 runs (16 atoms, spin-polarised): 1.9 min (256 k-points, 2 steps) and 2.4 min (108 k-points, 7 steps) on 16 vCPUs (Intel Xeon).", "r²SCAN+rVV10 single point with band energies, 4 runs (16 atoms, spin-polarised): from 17 s (32 k-points, bands at 16 k-points) to 2.1 min (256 k-points, bands at 194 k-points) on 16 vCPUs, summing to 4.7 min.", "r²SCAN+rVV10+SOC single point with band energies, 2 runs (16 atoms, 32 k-points): 51 s (bands at 16 k-points) and 84 s (with a search for the band edges over many further k-points) on 16 vCPUs (Intel Xeon).", "Together these used 8.7 vCPU-hours."]}}